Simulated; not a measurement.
{"formula": "Sr2Ir3As4", "space_group": "Fmmm", "property": "relaxed structure and formation energy", "method": {"name": "r²SCAN", "program": "our DFT code", "known_error": "On compounds other than oxides and halides in our tests, it missed measured formation enthalpies by 0.06 eV per atom and volumes by 1.6% on average. Its competing phases and elements may have used any of our builds. Put on one zero, their energies agreed within 0.13 meV per atom in nine of ten, but about one magnetic run in fifty ended in another state."}, "notes": ["A learned potential took the relaxation's first steps, and DFT finished it. No distortion of lower symmetry was looked for, except any that an order of spins or orbitals brings, so the crystal may be unstable against one.", "The values with spin–orbit coupling rest on a further run, with no atom moved. All the others leave it out. In our tests on six compounds, our DFT code and VASP differed by 0.01 eV per atom on average in the coupling's effect on the formation energy.", "The hull is built from a list of measured and predicted phases of these elements, in the same method. Most of those were relaxed by a learned potential and then loosely by DFT, which in a few left the potential's cell as it was.", "In our tests the cohesive energies of 22 transition metals missed by 0.4 eV per atom on average, and a compound carries its elements' errors in proportion.", "The states at the Fermi level are averaged over about 0.1 eV.", "A label such as Ir1 counts that element's sites, in the structure's order.", "The formation energy is relative to fcc Sr (ferromagnetic in r²SCAN, unlike the real metal; the moments lower that metal by about 8 meV per Sr atom), fcc Ir and black As (not its usual form).", "Our list of phases has no other structure of this formula, so none was compared."], "values": {"formation_energy_eV_per_atom": -0.708, "energy_above_hull_meV_per_atom": 82, "cohesive_energy_eV_per_atom": 4.76, "band_gap_eV": 0.0, "states_at_fermi_level_per_eV_per_atom": 0.58, "unenhanced_sommerfeld_coefficient_mJ_per_K2_per_mol_of_atoms": 1.36, "density_g_per_cm3": 9.05, "volume_Å3_per_atom": 21.45, "magnetic_order": "none", "formation_energy_with_spin_orbit_eV_per_atom": -0.695, "band_gap_with_spin_orbit_eV": 0.0, "states_at_fermi_level_with_spin_orbit_per_eV_per_atom": 0.57, "dimensions_of_bonding": 3, "is_polar": false, "nearest_neighbours_Å": {"Ir–As": 2.45, "Sr–As": 3.32}, "neighbours": {"Sr": "8 As (4 at 3.32, 2 at 3.39 and 2 at 3.40 Å) and 6 Ir (2 at 3.42 and 4 at 3.43 Å)", "Ir1": "4 As at 2.45 Å and 4 Ir at 2.90 Å [IrAs₄ square, angles 83 to 97°]", "Ir2": "4 As at 2.50 Å and 4 Ir (2 at 2.89 and 2 at 2.90 Å) [IrAs₄ square, angles 85 to 95°]", "As": "3 Ir (1 at 2.45 and 2 at 2.50 Å) and 4 Sr (2 at 3.32, 1 at 3.39 and 1 at 3.40 Å)"}, "shortest_distances_of_other_pairs_Å": {"Sr–Sr": 3.65}, "lowest_mixture_of_other_formulas": [{"formula": "SrIr2As2", "space_group": "P3_221", "share_of_atoms": 0.741, "formation_energy_eV_per_atom": -0.725, "structure_is_by_analogy": true}, {"formula": "SrAs", "space_group": "P-62m", "share_of_atoms": 0.148, "formation_energy_eV_per_atom": -1.291, "structure_is_from": "the Materials Project"}, {"formula": "IrAs2", "space_group": "P2_1/c", "share_of_atoms": 0.111, "formation_energy_eV_per_atom": -0.555, "structure_is_from": "the Materials Project"}], "energy_above_that_mixture_meV_per_atom": 82}, "structure": {"cell": {"a": 5.778, "b": 10.045, "c": 13.303}, "sites": [["Sr", "8i", 0, 0, 0.3626], ["Ir", "4a", 0, 0, 0], ["Ir", "8e", 0.25, 0.25, 0], ["As", "16m", 0, 0.1621, 0.138]], "relaxed_in": "r²SCAN", "before_relaxation": {"source": "a calculated one from the Alexandria database", "space_group": "Fmmm", "cell": {"a": 5.805, "b": 10.101, "c": 13.283}, "sites": [["Sr", "8i", 0, 0, 0.364], ["Ir", "4a", 0, 0, 0], ["Ir", "8e", 0.25, 0.25, 0], ["As", "16m", 0, 0.1624, 0.1406]]}}, "notes_on_the_results": {"notes": ["Through its 8 As, Sr shares faces with 2 Sr, edges with 8 Sr and 7 Ir, and corners with 10 Ir. Through its 4 As, Ir1 shares edges with 6 Sr and 4 Ir, and corners with 4 Sr. Through its 4 As, Ir2 shares edges with 4 Sr and 4 Ir, and corners with 8 Sr.", "No lower state came from starting with parallel or opposed spins."]}, "run_times": {"relaxation_and_ground_state": ["The learned potential PET-MAD, first guess at the structure, which DFT may not use (9 atoms): 11 s on 4 vCPUs (AMD EPYC).", "Our DFT code, r²SCAN single point, 8 runs (9 atoms): from 11 s (4×4×4 k-mesh, spin-polarised) to 24 s (480 k-points) on 4 vCPUs (AMD EPYC), summing to 2.2 min.", "Our DFT code, r²SCAN single point, 4 runs (spin-polarised, light settings): from 10 s to 14 s (both of those: 18 atoms, 96 k-points) on 16 vCPUs (AMD EPYC), summing to 49 s.", "Our DFT code, r²SCAN relaxation (9 atoms, 240 k-points, 7 steps): 13 s on 16 vCPUs (AMD EPYC).", "Our DFT code, r²SCAN single point with band energies (9 atoms, 240 k-points, bands at 229 k-points): 16 s on 16 vCPUs (AMD EPYC).", "Our DFT code, r²SCAN single point with density of states (9 atoms, 5×5×5 k-mesh, 10×10×10 k-mesh for the density of states): 9 s on 16 vCPUs (AMD EPYC).", "Our DFT code, r²SCAN+SOC single point with density of states (9 atoms, 5×5×5 k-mesh, 10×10×10 k-mesh for the density of states): 33 s on 16 vCPUs (AMD EPYC).", "Together these used 42 vCPU-minutes."]}}